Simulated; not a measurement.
{"property": "binding energies and charge levels of a defect pair", "host": "wurtzite GaN", "formula": "GaN", "space_group": "P6_3mc", "defect": "F on a site of N next to P on a site of N", "symbol": "F_N–P_N", "method": "The defects' values and the gaps are calculated by DFT, and not measured. The main ones are the hybrid HSE06's, with r²SCAN's beside them where those were obtained. The program is the DFT code, a plane-wave PAW code, at 420 eV, with one mean-value k-point in each supercell. In every functional the cell is held at r²SCAN's lattice, and the host's sites and the distances between them are r²SCAN's. At each charge r²SCAN relaxed many starts in the small cell (sites, bonds made or broken, spins and random moves), and the best of those in the main cell. HSE06 then relaxed the best few at the charges that might be stable, with further starts where a carrier might settle on one atom. Charged cells have Kumagai and Oba's correction (Phys. Rev. B 89, 195205), by our own code, with the static permittivity. Band edges are the perfect crystal's in the same functional, a hybrid's from a coarse mesh plus r²SCAN's change to a fine one, and they aren't shifted to the measured gap. As a check of the size, r²SCAN's lowest structures were relaxed again in the large cell. There is no spin–orbit coupling, dispersion term or vibrational energy. Each run's spin is collinear and fixed. Open shells with no net spin were tried only on dangling bonds in a covalent crystal, or where some moments had turned over by themselves. Holes on separate anions were mostly tried only with parallel spins, so their net spin is undecided.", "known_error": "Against 60 measured levels of pairs, most of them in Si and none a deep one in an oxide, this method's HSE06 missed by 0.09 eV on average and by at most 0.42, so close levels or spins may be in the wrong order, and 14 of the 60 came out metastable or at or beyond a band's edge. Against 18 measured binding energies HSE06 missed by 0.21 eV on average and by at most 0.74, nearly always binding too strongly. Other functionals' values weren't checked against measurements. Levels in wide-gap oxides and nitrides are probably less sure, since they move with the share of exact exchange. The large cell moved about 95% of r²SCAN's levels and bindings by 0.09 eV or less, though it tends to move a layered host's further. Searching 61 defects again, with three times the random moves, found a lower state in HSE06 for 5 of them, by 0.2 to 0.5 eV, and at 7 of 183 stable charges.", "definitions": "The two parts are nearest neighbours of their kinds of site, and an interstitial lies beside its partner or on an atom beside it. A binding energy is the separate parts' energy less the pair's, so it's positive where they attract. At a fixed charge the parts share it in the cheapest way that their counted states allow, which may leave a hole (h⁺) or an electron (e⁻) to the crystal. At a given Fermi level each has its own stable charge, and electrons come and go at that level. A neutral defect is the lowest of its neutral state and its charged ones with their carriers given to the crystal, at the band's edge or self-trapped. Each charge has the lowest sites, shape and spin that were found for it, so a level may join states on unlike sites. Levels are thermodynamic. Stable charges, structures and unlabelled values are HSE06's. A level at or just beyond an edge is of a localised state, and may lie inside the real gap, above all where HSE06's is too narrow. Another functional's values are for the same charges, from its own valence band, and may lie outside its own gap. They're left out where no such state was obtained in it, or its lowest isn't counted. A state isn't counted if a carrier has over 30% of its weight spread on the far half of the atoms, so shallow, hydrogen-like levels are missing, and such a donor or acceptor shows as charged across the gap. Nor is one in which the host breaks down at an extreme charge, by joining its anions with more holes than the parts bring or by further atoms leaving their sites, though most that have a milder charge's shape do count, as do most pairs with v_O at +2. Such states weren't searched in full. A state's energy is its cell's less the perfect cell's, with its electrons exchanged at the valence band's top and no reservoir for its atoms. Its nearest atoms are in Å from its middle. An atom's moment is the spin in its share of the cell, which can be a neighbour's dangling bond's. A small v is a vacancy.", "notes_with_values_in_HSE06_unless_they_name_another_method": [], "band_gap_eV": {"HSE06": 3.2, "r2SCAN": 2.35}, "binding_energies": {"at_fixed_charge": [{"reaction": "F_N(+2) + P_N(0) → F_N–P_N(+2)", "binding_eV": {"HSE06": 0.09, "r2SCAN": 0.1, "r2SCAN_in_the_large_cell": 0.11}}, {"reaction": "F_N(0) + P_N(0) → F_N–P_N(0)", "binding_eV": {"HSE06": 0.92, "r2SCAN": 0.9, "r2SCAN_in_the_large_cell": 0.92}}], "by_fermi_level_in_HSE06": [{"fermi_level": "the valence band's top", "reaction": "F_N(+2) + P_N(+1) + e⁻ → F_N–P_N(+2)", "binding_eV": {"HSE06": -0.07}}, {"fermi_level": "mid-gap", "reaction": "F_N(+2) + P_N(0) → F_N–P_N(+2)", "binding_eV": {"HSE06": 0.09}}, {"fermi_level": "the conduction band's bottom", "reaction": "F_N(0) + P_N(0) → F_N–P_N(0)", "binding_eV": {"HSE06": 0.92}}], "between_neutral_defects_in_HSE06": {"binding_eV": {"HSE06": 0.92}, "with_their_carriers_in_the_crystal": []}, "further_apart_in_r2SCAN": {"charge": 2, "about": "Some pairings beyond nearest neighbours, on the nearest pair's kinds of site, each relaxed once at its spin, with no search. A negative energy means that it's bound more strongly.", "pairings": [{"sites_apart_Å": 4.5, "energy_above_the_nearest_pair_eV": {"r2SCAN": 0.11}}, {"sites_apart_Å": 4.5, "energy_above_the_nearest_pair_eV": {"r2SCAN": 0.12}}, {"sites_apart_Å": 4.5, "energy_above_the_nearest_pair_eV": {"r2SCAN": 0.13}}, {"sites_apart_Å": 4.5, "energy_above_the_nearest_pair_eV": {"r2SCAN": 0.14}}]}}, "stable_charges_in_HSE06": [2, 0], "charge_transition_levels": [{"transition": "(+2/0)", "above_valence_band_eV": {"HSE06": 2.27, "r2SCAN": 1.69, "r2SCAN_in_the_large_cell": 1.69}, "below_conduction_band_in_HSE06_eV": 0.93}], "levels_of_metastable_charges_between": [{"transition": "(+2/+1)", "above_valence_band_eV": {"HSE06": 2.53, "r2SCAN": 1.93}, "below_conduction_band_in_HSE06_eV": 0.66}, {"transition": "(+1/0)", "above_valence_band_eV": {"HSE06": 2.0, "r2SCAN": 1.46}, "below_conduction_band_in_HSE06_eV": 1.19}], "parts_alone": {"F_N": {"stable_charges_in_HSE06": [2, 0], "charge_transition_levels": [{"transition": "(+2/0)", "above_valence_band_eV": {"HSE06": 2.68, "r2SCAN": 2.09, "r2SCAN_in_the_large_cell": 2.09}, "below_conduction_band_in_HSE06_eV": 0.51}], "levels_of_metastable_charges_between": [{"transition": "(+2/+1)", "above_valence_band_eV": {"HSE06": 2.89, "r2SCAN": 2.27, "r2SCAN_in_the_large_cell": 2.28}, "below_conduction_band_in_HSE06_eV": 0.31}, {"transition": "(+1/0)", "above_valence_band_eV": {"HSE06": 2.48, "r2SCAN": 1.91, "r2SCAN_in_the_large_cell": 1.91}, "below_conduction_band_in_HSE06_eV": 0.72}]}, "P_N": {"stable_charges_in_HSE06": [1, 0], "charge_transition_levels": [{"transition": "(+1/0)", "above_valence_band_eV": {"HSE06": 0.16, "r2SCAN": -0.08, "r2SCAN_in_the_large_cell": -0.07}, "below_conduction_band_in_HSE06_eV": 3.04}]}}, "states": [{"method": "HSE06", "charge": 4, "stable_for_fermi_levels_eV": null, "net_spin_μB": 0, "structure": "One F lies on a 4-fold site of N, with 4 Ga at 2.14 to 2.28 Å. One P lies 0.66 Å from a 4-fold site of N, with 1 N at 1.85 Å and 3 Ga at 2.21 to 2.28 Å. Those two atoms are 3.10 Å apart. Of the host's other atoms, these have drawn apart: Ga–N from 1.95 to 3.08 Å.", "energy_eV": {"HSE06": -795.126}, "of_which_Kumagai_Oba_correction_eV": 2.594}, {"method": "HSE06", "charge": 3, "stable_for_fermi_levels_eV": null, "net_spin_μB": 1, "structure": "One P lies on a 4-fold site of N, with 4 Ga at 2.20 to 2.31 Å. One F lies on a 4-fold site of N, with 4 Ga at 2.18 to 2.24 Å. Those two atoms are 3.19 Å apart. Its largest moments, in μB, are 0.37 on P.", "energy_eV": {"HSE06": -795.741}, "of_which_Kumagai_Oba_correction_eV": 1.578}, {"method": "HSE06", "charge": 2, "stable_for_fermi_levels_eV": [0.0, 2.27], "net_spin_μB": 0, "structure": "One F lies on a 4-fold site of N, with 4 Ga at 2.17 to 2.24 Å. One P lies on a 4-fold site of N, with 4 Ga at 2.18 to 2.23 Å. Those two atoms are 3.24 Å apart.", "energy_eV": {"HSE06": -796.251}, "of_which_Kumagai_Oba_correction_eV": 0.757, "nearest_atoms": ["F -0.80 -0.46 -1.33", "P 0.80 0.46 1.33", "Ga -0.74 -0.43 -3.50", "Ga 1.09 0.63 -0.83", "Ga -0.99 -0.56 2.10", "Ga -0.75 -2.51 -0.49", "Ga -2.56 0.61 -0.49", "Ga 2.64 -0.54 2.09", "Ga 0.85 2.56 2.09"]}, {"method": "HSE06", "charge": 1, "stable_for_fermi_levels_eV": null, "net_spin_μB": 1, "structure": "One F lies 0.59 Å from a 4-fold site of N, with 4 Ga at 1.99 to 2.53 Å. One P lies on a 4-fold site of N, with 4 Ga at 2.22 to 2.25 Å. Those two atoms are 3.30 Å apart. Its largest moments, in μB, are 0.32 on Ga, 0.15 on Ga and 0.11 on F.", "energy_eV": {"HSE06": -793.718}, "of_which_Kumagai_Oba_correction_eV": 0.22}, {"method": "HSE06", "charge": 0, "stable_for_fermi_levels_eV": [2.27, 3.2], "net_spin_μB": 0, "structure": "One F lies 0.85 Å from a 4-fold site of N, with 3 Ga at 1.91 to 2.48 Å. One P lies on a 4-fold site of N, with 4 Ga at 2.22 to 2.28 Å. Those two atoms are 3.21 Å apart. Of the host's other atoms, these have drawn together: Ga–Ga from 3.18 to 2.52 Å.", "energy_eV": {"HSE06": -791.716}, "of_which_Kumagai_Oba_correction_eV": 0, "nearest_atoms": ["F 1.54 -0.37 -0.27", "P -1.54 0.37 0.27", "Ga 1.38 -1.84 0.93", "Ga 1.38 0.24 -2.08", "Ga -1.78 -1.73 0.95", "Ga -1.78 0.30 -1.95", "Ga -3.48 1.30 0.94", "Ga 0.31 1.46 1.05", "Ga 2.83 1.35 0.97", "N 1.38 -1.62 -2.48", "N 3.00 -2.54 0.23"], "next_state_found": {"method": "HSE06", "higher_by_eV": {"HSE06": 0.06}, "net_spin_μB": 0, "structure": "One F lies 0.98 Å from a 4-fold site of N, with 2 Ga at 1.89 Å. One P lies on a 4-fold site of N, with 4 Ga at 2.21 to 2.29 Å. Those two atoms are 3.21 Å apart. Of the host's other atoms, these have drawn together: Ga–Ga from 3.18 to 2.51 Å."}}], "search": {"charges_tried": [-2, -1, 0, 1, 2, 3, 4], "r2SCAN_relaxations_in_the_small_cell": 388, "r2SCAN_relaxations_in_the_main_cell": 49, "HSE06_relaxations": 15}, "host_crystal": {"lattice": "relaxed in r²SCAN", "primitive_cell_Å": ["3.1830 0.0000 0.0000", "-1.5915 2.7566 0.0000", "0.0000 0.0000 5.1833"], "atoms_Å": ["Ga 0.0000 1.8377 0.0001", "Ga 1.5915 0.9189 2.5917", "N 0.0000 1.8377 1.9530", "N 1.5915 0.9189 4.5447"], "static_permittivity_in_r2SCAN_xx_yy_zz": [9.6, 9.6, 10.6], "supercells": {"small": {"atoms": 72, "nearest_image_Å": 9.9}, "main": {"atoms": 156, "nearest_image_Å": 12.6, "matrix": [[3, -1, 1], [-2, -3, 2], [1, -2, -2]], "k_point": [0.23, 0.27, 0.25]}, "large": {"atoms": 312, "nearest_image_Å": 16.4}}}, "run_times": ["search of many r²SCAN relaxations, four at a time, in the small cell, 10 runs (72 atoms): 610 to 1,347 s each on 16 vCPUs (AMD EPYC, Intel Xeon).", "r²SCAN relaxation, in the main cell, 54 runs: 49 to 276 s each on 8 vCPUs (AMD EPYC, Intel Xeon).", "HSE06 band edges, in the primitive cell (4 atoms): 11 s on 32 vCPUs (AMD EPYC).", "r²SCAN band edges, in the primitive cell, 2 runs (4 atoms): 6 to 9 s each on 32 vCPUs (AMD EPYC).", "HSE06 relaxation, in the main cell, 16 runs: 6 to 15 s each on one H100.", "r²SCAN relaxation, in the large cell: 58 s on 32 vCPUs (AMD EPYC).", "r²SCAN relaxation, in the large cell, 2 runs: 6 to 7 s each on one H100."]}